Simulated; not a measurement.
{"formula": "Mg3Ga3Sn", "space_group": "P6_3/m", "property": "Bader charges", "method": {"name": "r²SCAN, with Bader's analysis of the density", "program": "our DFT code", "known_error": "In our tests on over 100 crystals, our DFT code's and VASP's mean charges of an element differed by 0.01 e in the median, and by about 0.3 e at most, in perchlorates, where our DFT code's match a calculation with all the electrons."}, "notes": ["A Bader charge is not an oxidation state: in a salt it's usually smaller, and in an alloy it also counts how the atoms share the space.", "Our own script averages the atoms' charges, and gives any maximum of the density on a bond between two like atoms of a non-metal or metalloid to those atoms.", "Electrons between the atoms, as in an electride, count as an atom's unless the density has a maximum there.", "The values leave out spin–orbit coupling.", "The remaining notes are on the crystal's structure and ground state.", "r²SCAN puts grey tin, the reference for Sn, about 0.1 eV per atom too far below white tin, the metal (against the real difference in Mehl et al., arXiv:2010.07168). So a metal's formation energy can be about 0.1 eV too high for each Sn atom, as our fit to measured intermetallics also finds, with a wide scatter. That changes its energy above the hull only where elemental Sn is a competing phase."], "values": {"mean_charges_e": {"Mg": 1.48, "Ga": -0.68, "Sn": -2.39}, "mean_basin_volumes_Å3": {"Mg": 7.6, "Ga": 23.8, "Sn": 46.7}}, "structure": {"cell": {"a": 8.276, "c": 4.749}, "sites": [["Mg", "6h", 0.4461, 0.0877, 0.25], ["Ga", "6h", 0.0311, 0.8207, 0.25], ["Sn", "2c", "1/3", "2/3", 0.25]], "relaxed_in": "r²SCAN", "starting_structure": "a calculated one from the Alexandria database"}, "ground_state": {"method": "r²SCAN", "program": "our DFT code", "energy_above_hull_meV_per_atom": 136, "magnetic_order": "none"}, "run_times": {"this_property": ["Our DFT code, r²SCAN single point with Bader charges (14 atoms, 396 k-points): 13 s on 16 vCPUs (AMD EPYC)."]}}